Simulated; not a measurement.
{"formula": "Mg2Cd3Se5", "space_group": "I-4m2", "property": "point defect", "of": {"defect": "Li on Cd's site", "site": ["Cd", "4e", 0, 0, 0.1984]}, "method": {"name": "r²SCAN+rVV10 supercell at one k-point, searched from several starting structures in PBEsol, corrected for its size, and set against HSE06's band edges", "program": "VASP 6.6.1, with our DFT code for the band edges and the permittivity, and pydefect 0.10.1 for the correction", "known_error": "Twenty-four acceptors' levels were 0.26 eV from measured ones on average, and mostly too deep, and localised holes were up to 0.8 eV too deep; formation energies were 0.5 eV off for Schottky and Frenkel pairs, nearly all in halides, and a like calculation of neutral oxygen vacancies was 0.8 eV off."}, "notes": ["Only the nearest neighbours are listed, so longer bonds may be left out.", "The remaining notes are on the crystal's structure and ground state.", "The gap in r²SCAN+rVV10 is typically 20 to 30% too narrow, by our tests."], "caution": "Some of these results are doubtful; see the notes after them.", "values": {"host_band_gap_eV": 2.25, "stable_charges": [0, -1], "further_charges_may_be_stable": true, "transition_levels": [{"charges": "0/-1", "above_valence_band_eV": 0.42, "below_conduction_band_eV": 1.83, "kind": "hole localised at the defect"}], "formation_energy_with_fermi_level_at_valence_band_top_eV": {"+1": 1.11, "0": 1.08, "-1": 1.51}, "formation_energy_with_fermi_level_in_mid_gap_eV": 0.38, "growth_for_these_energies": {"favours_the_defect": "most", "chemical_potentials_from_elements_at_0_K_eV": {"Li": -2.1, "Cd": -1.39}, "in_equilibrium_with": ["the phases into which the crystal would decompose, in its place", "solid CdSe from the Materials Project", "solid MgSe from the Materials Project", "solid Li₂Se from the Materials Project", "solid MgSe₂ from the Materials Project"]}, "unpaired_electrons": {"0": 1, "-1": 0}, "capture_of_a_carrier": {"charge_before": 0, "captures": "electron", "zero_phonon_line_eV": 1.83, "relaxation_energy_eV": 0.49, "mean_phonon_energy_meV": 21, "huang_rhys_factor": 22.7, "classical_barrier_to_nonradiative_capture_eV": 0.93, "emission_peak_if_radiative_eV": 1.34, "emission_width_at_300_K_eV": 0.38}}, "structure": {"cell": {"a": 4.272, "c": 30.034}, "sites": [["Mg", "4e", 0, 0, 0.4008], ["Cd", "2a", 0, 0, 0], ["Cd", "4e", 0, 0, 0.1984], ["Se", "2c", 0, 0.5, 0.25], ["Se", "4f", 0, 0.5, 0.0518], ["Se", "4f", 0, 0.5, 0.6466]], "relaxed_in": "r²SCAN+rVV10", "starting_structure": "a calculated one, made by putting other elements into a structure from the Materials Project or the Crystallography Open Database and relaxing it with the learned potential PET-OMat"}, "ground_state": {"method": "r²SCAN+rVV10", "program": "our DFT code", "energy_above_hull_meV_per_atom": 12, "magnetic_order": "none"}, "notes_on_the_results": {"notes": ["Charges from +1 to −1 were calculated, in a supercell of 50 atoms whose images lie 9.6 Å apart. There, at one mean-value k-point, away from Γ, VASP relaxed ten defect structures with PBEsol, and then, with r²SCAN+rVV10, the best at each charge that the defect held. A relaxation stops, often at its first step in the second functional, once it is predicted to gain under 4 meV more in the first or 8 meV in the second, and that gain is counted. One that runs out of steps may have up to 50 meV left. The size correction (after Kumagai and Oba) uses a static permittivity of 8.2 to 8.4 by axis. Of two sites it is on the one that is lowest at a charge of −1, by 0.02 eV in PBEsol. Its other charges were started only there, and on another site its levels may differ.", "Aligned by the mean electrostatic potential, HSE06's valence-band top lies 0.30 eV below r²SCAN+rVV10's, and its conduction-band bottom 0.19 eV above r²SCAN+rVV10's, whose gap is 1.77 eV with the supercell's settings. Unless it is said below, a deep level stays put while those edges move, so its depth changes by that edge's shift.", "At the level (0/−1) the hole is localised on a single Se (one with 3 Cd and 1 Li neighbours). Its energy is taken from the orbital that it empties, in the distorted cell with that orbital filled, since r²SCAN would spread it out, and moves with the valence-band top from r²SCAN to HSE06. It isn't known whether the defect can turn positive, since no starting structure put a second hole into the first one's distortion.", "At a charge of −1, it has 4 Se at 2.54 Å, where Cd had 4 Se at 2.64 Å. At a charge of 0 the defect has the localised hole. 57% of its orbital is on one Se, with 9% on another Se nearby. The first Se's bond to Li, of 2.54 Å, lengthens by 0.46 Å, and its 3 bonds to Cd, of 2.61 Å, lengthen by 0.07 Å. The Se moves 0.37 Å relative to those neighbours.", "At a charge of +1 it or the atoms near it can rearrange, but the best such structure that was found misses being stable by 0.02 eV where it comes nearest: it has 4 Se at 2.42 to 2.58 Å, where Cd had 4 Se at 2.64 Å, and lies 0.5 Å off the site, and 2 Se atoms have moved 1.0 Å off their sites, and two Se have formed a bond of 2.42 Å.", "These energies put the crystal 12 meV per atom above its competing phases of other formulas, which is within the functional's error, so it is taken as level with them, which narrows the chemical potentials' range or fixes them.", "At a charge of 0 the defect can capture an electron from the conduction-band bottom, which frees 1.83 eV. The atoms then move, by 5.0 amu^½ Å in mass-weighted distance, and give 0.49 eV to phonons, so the emission peaks at 1.34 eV. Of that relaxation, 0.10 eV is the correction for the cell's size, mostly for the ions' polarisation beyond it. The motion and its forces are only those within the cell. By the forces that set off that motion, the phonons' mean energy is 21 meV, and so the Huang–Rhys factor is 23. That makes the band 0.24 eV wide at half its height in the cold, and 0.38 eV at 300 K. The two states' parabolas cross 0.93 eV up, which is the classical barrier to capture without light. Any error in HSE06's gap passes into these energies. Stiff modes rule the phonons' mean energy, so the Huang–Rhys factor is a lower bound. In our tests in GaN, this method's emission peaks were 0.15 to 0.9 eV too low.", "With the Fermi level less than 0.74 eV below the conduction-band bottom its energy is below zero, so it would form until it had pushed the Fermi level back."]}, "run_times": {"this_property": ["Our DFT code, r²SCAN single point, 2 runs (10 atoms): 13 s (49 k-points) and 19 s (144 k-points) on 4 vCPUs (AMD EPYC).", "Our DFT code, r²SCAN single point with band energies, 2 runs (10 atoms, 49 k-points): 12 s (bands at 3 k-points) and 20 s (bands at 33 k-points) on 4 vCPUs (AMD EPYC).", "Our DFT code, HSE06 single point (10 atoms, 49 k-points): 53 s on 16 vCPUs (AMD EPYC).", "Our DFT code, r²SCAN single point with band energies (10 atoms, 81 k-points, bands at 4 k-points): 10 s on 4 vCPUs (Intel Xeon 6975P-C).", "Our DFT code, r²SCAN DFPT Γ-point phonons, permittivity and Born charges with their ground state (10 atoms, 81 k-points, further k-points of its own for the field's response): 3.2 min on 4 vCPUs (Intel Xeon 6975P-C).", "pydefect, finite-size charge corrections, 16 runs: 2 to 3 s each on 4 vCPUs (AMD EPYC), summing to 37 s.", "Its runs, timed or not, include those on the perfect crystal, and any on an element, but not those behind its hull of competing phases."]}}